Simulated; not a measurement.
{"formula": "K3CaPu2O9", "space_group": "P-3m1", "property": "refractive index and optical absorption", "method": {"name": "r²SCAN by independent particles, moved to HSE06's gap, without excitons, local fields, phonons or spin–orbit coupling", "program": "dft", "known_error": "We have no test on magnets, and in our tests on 54 other crystals with direct gaps over 1.2 eV, it missed the refractive index measured below the gap by 3% on average."}, "notes": ["Spin–orbit coupling, which is left out, splits a partly filled f shell, and may change the gap and this spectrum markedly.", "The onsets share the error of HSE06's gap. We have no test on such magnets, and in our tests on four magnetic dioxides of actinides HSE06 missed the measured gap by 0.3 eV on average.", "Coordinates of k are in the reciprocal axes of the conventional cell.", "The remaining notes are on the crystal's structure and ground state.", "A partly filled 5f shell has several states in r²SCAN, and a calculation can end in one that is up to 0.1 eV per atom above the lowest, with another gap and another ranking of the magnetic orders.", "r²SCAN puts the filled 5f levels of plutonium too high and the empty ones too low, so the real gap may be much wider than r²SCAN's, as it was by 1.5 to 2 eV in our tests of three dioxides.", "With spin–orbit coupling a gap in r²SCAN is usually too narrow, so it needn't be nearer the real one than the gap without.", "r²SCAN can choose the wrong magnetic order, or give one to a crystal that really has none."], "caution": "Some of these results are doubtful; see the notes after them.", "structure": {"cell": {"a": 6.015, "c": 7.385}, "sites": [["K", "1a", 0, 0, 0], ["K", "2d", "1/3", "2/3", 0.3419], ["Ca", "1b", 0, 0, 0.5], ["Pu", "2d", "1/3", "2/3", 0.835], ["O", "3e", 0.5, 0, 0], ["O", "6i", 0.1791, 0.8209, 0.6844]], "relaxed_in": "r²SCAN", "starting_structure": "a calculated one from the Alexandria database"}, "values": {"refractive_index_at_long_wavelengths": 2.13, "electronic_permittivity": 4.52, "refractive_index_at_589_nm": 2.26, "refractive_index_at_589_nm_by_polarisation": {"across c": 2.26, "along c": 2.27}, "birefringence_at_long_wavelengths": 0.029, "birefringence_at_589_nm": 0.052, "abbe_number": null, "onset_of_direct_absorption_at_1_per_μm_eV": 2.51, "onset_above_band_gap_eV": 0.17, "onset_of_direct_absorption_at_10_per_μm_eV": 2.83, "direct_absorption_at_589_nm_per_μm": 0, "efficiency_of_an_ideal_solar_cell_0.5_μm_thick_by_direct_absorption_percent": 11.0}, "ground_state": {"method": "r²SCAN", "program": "dft", "energy_above_hull_meV_per_atom": 24, "magnetic_order": "ferrimagnetic"}, "notes_on_the_results": {"notes": ["Every transition is moved up by 1.74 eV, which makes the least direct gap 2.49 eV, as in HSE06. The band gap in HSE06 is 2.34 eV, and without phonons nothing is absorbed between the two.", "The transition across r²SCAN's least direct gap, at a point near k = (0, 0.33, 0.28), is forbidden or nearly so: its Kane energy 2|p|²/m is under 0.01 eV. No transition at that point up to 3.0 eV higher has a mean Kane energy of 1 eV.", "The polarisations' onsets lie close together: their spread, from where one reaches 1 per μm to where all do, is 0.07 eV.", "Up to 9 eV, the mean ε₂, smoothed by 0.1 eV, has 5 peaks, of which the lowest in energy and the most prominent are 1.2 at 2.9 eV, 4.6 at 4.7 eV, 5.1 at 6.7 eV and 5.3 at 8.1 eV.", "The mean index rises by 0.2353 from 656 to 486 nm, for an Abbe number of 5.4, which doesn't count, since the crystal absorbs at or near those wavelengths.", "Sunlight (AM1.5G) offers 8.4 mA/cm² above the band gap of 2.34 eV, of which a film 500 nm thick on a mirror, with no reflection at its front, absorbs 5.9 by direct transitions. With only the radiative loss of a perfect absorber with that gap, a film's efficiency would be 11.0%. That is as uncertain as the absorption near the edge.", "The shift exceeds the gap that it corrects, so the strength of the absorption near the edge is uncertain. Where that absorption is strong, the index is uncertain too, even at long wavelengths. In a magnet one shift for all transitions is crude, and those within an ion's own shell, which colour many such crystals, are missing. Its magnetic order, with its orbitals, has less symmetry than the given structure, and so adds to any difference between polarisations. Domains, or warmth, would average that part out. With Pu, spin–orbit coupling could lower the edge by anything from almost nothing to about 1.2 eV, and no value from this spectrum is corrected for that. If p, d or f levels of Pu form a band edge, spin–orbit coupling mixes them, which can brighten a weak or forbidden transition, though not one that parity forbids. r²SCAN misplaces the f levels of Pu, so the transitions from or to them are unreliable.", "The order of its spins splits polarisations that the given structure makes alike, so the spread of the onsets is unsure, and the birefringence may owe something to that order.", "The remaining notes are on the crystal's structure and ground state.", "The ground state's moments on plutonium are the spins alone, without the orbital moments that spin–orbit coupling brings. The real moments on plutonium, and their order, may be quite different, or they may vanish.", "A distortion to a lower symmetry strains the crystal by up to 0.3% and shifts atoms by up to 0.09 Å, which is averaged out in the structure that is given."]}, "run_times": {"this_property": ["HSE06 single point with band energies (15 atoms, 36 k-points, bands at 4 k-points, spin-polarised): 10 min on 16 vCPUs (Intel Xeon).", "PBEsol+U single point, 2 runs (15 atoms, 16 k-points, spin-polarised): 24 to 32 s each on 4 vCPUs (Intel Xeon).", "PBEsol+U search for the lowest filling of the orbitals (15 atoms, 16 k-points, spin-polarised, light settings): 2.3 min on 4 vCPUs (Intel Xeon).", "HSE06 single point (15 atoms, 36 k-points, spin-polarised): 4.2 min on 16 vCPUs (Intel Xeon).", "r²SCAN single point with independent-particle optics, 2 runs (15 atoms, 160 k-points, spin-polarised): 65 s (1 k-point for the optics, 50 empty bands) and 7.5 min (78 empty bands, k·p interpolation between the k-points) on 16 vCPUs (Intel Xeon).", "Together these used 6.4 vCPU-hours."]}}